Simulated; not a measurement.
{"formula": "Zr5MnZn4", "space_group": "P4/mmm", "property": "orbital make-up of the electronic states", "method": {"name": "r²SCAN, with Löwdin's projections of the states", "program": "our DFT code", "known_error": "In our tests on 61 crystals, our DFT code and VASP agreed within 0.05 eV on a centre and 1 point on a share nine times in ten, but another choice of orbitals often changes a share by 10 to 60% of itself, and typically moves a centre by 0.1 eV, or by 0.3 for an early metal's d and 0.7 for a metal's p."}, "notes": ["Our DFT code projects the states on free atoms' orbitals, made orthogonal by Löwdin's method, and our own script averages over energy, so counts and shares are approximate.", "A shell's centre is the mean energy of the middle 80% of its filled states, over all its element's atoms, and its marks are the means around their 10% and 90% points. Its count includes its share of the bonds, so a formally empty shell has one too.", "In our tests against measurement (in arXiv:1505.05245 and arXiv:2007.11150), r²SCAN put the d states of Zn and Cd 1.6 to 3.2 eV too high.", "Energies are from the Fermi level, and states are counted down to −12 eV, or −17 for Zr 4d and Zn 3d. A shell may have gaps between its marks, so its centre is a mean and needn't be a level. Weight in a distant band can pull a mark far out, and the centre too.", "Densities of states are of both spins, and are converged to about 5%, except beside narrow peaks and in dips. Those at the Fermi level are averaged over about 0.1 eV, so beside a steep edge they take in its tail.", "The rest of the states lies in shells that aren't named, such as most elements' outer s, or in no orbital, as between the atoms. Most metals' empty p shells aren't projected on, so their neighbours' counts and shares take in part of that weight.", "The remaining notes are on the crystal's structure and ground state.", "r²SCAN can give a metal moments that are too large, or that the real one lacks, and can choose the wrong order."], "caution": "The crystal's structure or ground state is in some doubt; see the notes after the results.", "structure": {"cell": {"a": 3.316, "c": 16.786}, "sites": [["Zr", "1a", 0, 0, 0], ["Zr", "2g", 0, 0, 0.1988], ["Zr", "2g", 0, 0, 0.3993], ["Mn", "1d", 0.5, 0.5, 0.5], ["Zn", "2h", 0.5, 0.5, 0.0991], ["Zn", "2h", 0.5, 0.5, 0.2978]], "relaxed_in": "r²SCAN", "starting_structure": "a calculated one from the Alexandria database"}, "values": {"filled_shells": {"Zr 4d": {"electrons_per_atom": 3.4, "centre_eV": -1.84, "lower_mark_eV": -4.8, "upper_mark_eV": -0.5}, "Mn 3d": {"electrons_per_atom": 5.7, "centre_eV": -2.59, "lower_mark_eV": -3.5, "upper_mark_eV": -0.7}, "Zn 3d": {"electrons_per_atom": 9.9, "centre_eV": -7.36, "lower_mark_eV": -7.5, "upper_mark_eV": -7.2}}, "states_at_the_fermi_level_per_eV_per_atom": 0.49, "mean_states_per_eV_per_atom_in_ranges_from_the_fermi_level": {"−1.5 to 0 eV": 0.77, "−0.3 to 0 eV": 0.48, "0 to 0.3 eV": 0.64, "0 to 1.5 eV": 0.79}, "shares_at_the_fermi_level_percent": {"Zr 4d": 61, "Mn 3d": 18, "Zn 3d": 1, "the rest": 21}, "states_at_the_fermi_level_per_eV_per_atom_of_its_element": {"Zr 4d": 0.6, "Mn 3d": 0.88, "Zn 3d": 0.007}}, "ground_state": {"method": "r²SCAN", "program": "our DFT code", "energy_above_hull_meV_per_atom": 31, "magnetic_order": "antiferromagnetic", "kind_of_order_is_decided_in_this_method": false}, "notes_on_the_results": {"notes": ["Within 1.5 eV of the Fermi level the density of states, per eV and atom and averaged over about 0.1 eV, is highest (1.16) at −0.70 eV. It stays above half of that from −1.38 to −0.33 eV. Within 1.5 eV of the Fermi level it is lowest (0.47) at −0.05 eV.", "The remaining notes are on the crystal's structure and ground state.", "The magnetic order is undecided, since the lowest states are too close to rank with confidence."]}, "run_times": {"this_property": ["Our DFT code, r²SCAN single point with density of states (40 atoms, 363 k-points, 1,200-point k-mesh for the density of states, spin-polarised): 7.7 min on 16 vCPUs (AMD EPYC)."]}}